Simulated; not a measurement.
{"step": "Ru(CO)2* → Ru(CO)* + CO*", "face": "RuAl(110)", "about": "Part of a network of reactions for the thermal atomic layer deposition of RuAl on itself. The slab was cut from the crystal at rev-vdW-DF2's lattice (a = 2.993 Å), and is 6.3 Å thick, with its lowest 50% of atoms held and Al and Ru outermost. In rev-vdW-DF2 its surface energy is 42% above that of the lowest face that was tried, (100), at chemical potentials midway between those of the film's equilibria with its two neighbouring solids. In rev-vdW-DF2's tests of this slab with Cl, CO and an adatom, a finer k-mesh than the energies' moved an energy of adsorption by up to 0.007 eV (0.4%), a wider cell (where the site was the same) by 0.01 eV (0.6%), and more held layers by 0.05 eV (2.7%), where the percentages are of those energies' mean size. The clean slab has no moment in rev-vdW-DF2, but r²SCAN+rVV10 has a magnetic state that is 1 meV an atom lower, which isn't used.", "method": "Plane-wave PAW DFT in our DFT code. rev-vdW-DF2 made the structures and vibrations, from starts that learned potentials proposed, and r²SCAN+rVV10, optB88-vdW and RPBE are single points on those structures. optB88-vdW is close kin to rev-vdW-DF2, so their agreement shows little, and RPBE has no dispersion, so it binds large fragments too weakly. A star marks what is adsorbed. Each fragment is alone in its cell on a clean face, where a film that grows is crowded and rough. Energies are electronic, with no zero-point energy unless they say so. The slab is Al32Ru32, with its lowest 32 atoms held, in a cell of 1.01 nm² by 22.5 Å, with a dipole correction. Its k-mesh is 2×2 shifted for structures and 3×3 for energies, which are extrapolated from a Gaussian smearing of 0.2 eV. Each energy had a search for lower electronic states. rev-vdW-DF2's also tested for a magnet, and the other methods have spin only where it found one. Wavenumbers are with the slab held still, so by the reduced mass the stretch of a bond to one of its atoms is too low, by up to about half where that atom is much the lighter. Reactants and products are each at their lowest found, and apart, from runs that aren't among those timed here. Atoms count as bonded within 1.22 times the sum of their covalent radii plus 0.1 Å, and hollows of different stacking aren't told apart.", "search": "The learned potential PET-MAD began 18 scans and 40 guesses with the bonds half made, and refined the lowest, which it also tried at 24 other places. Another learned potential climbed from 32 copies of the lowest tops. DFT tried 2 of the lowest paths, and a lower one may exist. Moves between sites and conformers are taken to be faster than the step. One calculator jumped between all these structures, which is the likely cause of any warning on its trajectory's energy.", "known_errors": ["Against 15 barriers of small molecules on Ru, Rh, Ir and NiAl, derived from measurements (three are those of functionals that match molecular beams, one of them RPBE), the mean absolute error was 0.41 eV (46% of the mean size) in rev-vdW-DF2, 0.50 (55%) in r²SCAN+rVV10, 0.35 (39%) in optB88-vdW and 0.16 (18%) in RPBE. On average rev-vdW-DF2 put the 7 from the gas 0.56 eV (77%) too low, the 5 splittings on the surface 0.29 eV (31%) too low and the 3 recombinations 0.28 eV (22%) too high. In rev-vdW-DF2, 29 differences between them of over 0.2 eV (0.87 on average) were 58% off, and 86% had the right sign. So rev-vdW-DF2 missed our pass mark (0.2 eV and 25%, with differences under 50% off and 85% right in sign). RPBE met it. Trends between faces are barely tested. No measured case had a halogen, a precursor or a large ligand, or was on Mo or a silicide.", "In all 26 whole reactions that were checked against tabulated enthalpies (of metal halides, carbonyls and RuO₄), all four methods put the way from the gaseous precursor to the film too far uphill, by a mean 1.6 to 1.9 eV a molecule (47% to 57% of the mean size). Their spread doesn't show this error, and how it's shared among the steps is unknown.", "A random 162 steps were searched again on PET-MAD alone, about three times as hard and from another seed. In rev-vdW-DF2 its top was over 0.1 eV lower (about 14% of a typical barrier) in 24, and that much higher in 11. Only 10 of the lower ones were converged saddles that lead to the products, and those were at most 0.5 eV lower.", "As a test of the program alone, VASP made r²SCAN+rVV10 single points on the same structures for 1099 steps of smaller fragments without spin. Its barriers differed from our DFT code's by a mean 0.004 eV (0.6% of their mean size), and by at most 0.03."], "outcome": "The top is a saddle that was converged on DFT's forces, with a negative curvature along its mode. DFT relaxations from its two sides gave the structures before and after it. Those could stop at 0.05 eV/Å, so either may be a shelf and no true minimum.", "top_above_the_reactants_eV": {"rev-vdW-DF2": 0.37, "r²SCAN+rVV10": 0.41, "optB88-vdW": 0.3, "RPBE": 0.19, "range": "0.22 eV, 69% of their mean size (0.11 eV without RPBE)"}, "reaction_energy_eV": {"rev-vdW-DF2": 0.37, "r²SCAN+rVV10": 0.47, "optB88-vdW": 0.3, "RPBE": 0.12, "range": "0.35 eV, 111% of their mean size (0.17 eV without RPBE)", "signs": "agree"}, "rates": {"about": "By transition-state theory, at kT/h over the highest in free energy of the top and the two sides, with no tunnelling, diffusion or count of equivalent paths. Where two fragments meet, a constant is per site, and is to be multiplied by both coverages. The adsorbate's atoms vibrate harmonically on a rigid slab, with imaginary modes and those under 50 cm⁻¹ raised to that, which understates the entropy of what is loosely bound.", "°C": [200, 300, 400], "forward": {"rev-vdW-DF2_zero_point_change_to_the_top_eV": 0.0, "rev-vdW-DF2_prefactor_over_the_top_at_300_°C_per_s": "1.8e+13", "log10_rate_constant_per_s": {"rev-vdW-DF2": [9.3, 10.0, 10.5], "r²SCAN+rVV10": [8.8, 9.6, 10.2], "optB88-vdW": [10.0, 10.6, 11.0], "RPBE": [11.2, 11.6, 11.9], "range": [2.4, 2.0, 1.7], "range_without_RPBE": [1.2, 1.0, 0.8]}}, "backward": {"rev-vdW-DF2_zero_point_change_to_the_top_eV": -0.01, "rev-vdW-DF2_prefactor_over_the_top_at_300_°C_per_s": "1.2e+12", "log10_rate_constant_per_s": {"rev-vdW-DF2": [12.1, 12.1, 12.1], "r²SCAN+rVV10": [12.8, 12.7, 12.6], "optB88-vdW": [12.1, 12.1, 12.1], "RPBE": [11.4, 11.5, 11.6], "range": [1.4, 1.2, 1.0], "range_without_RPBE": [0.7, 0.6, 0.5]}}}, "in_rev-vdW-DF2": {"apart": {"Ru(CO)2*": "Ru to 2 Al and 2 Ru; C to 1 Al and 2 Ru (×2); O to 1 Ru", "Ru(CO)*": "Ru to 2 Al and 2 Ru; C to 1 Al and 2 Ru; O to 1 Ru", "CO*": "C to 1 Ru"}, "along_the_path": {"before": {"eV_against_the_top_on_the_structures_mesh": -0.38, "parting_Ru1–C4_Å": 2.41, "bonded": "Ru to 2 Al and 2 Ru; C to 1 Al and 2 Ru (×2); O to 1 Ru"}, "top": {"eV_against_the_top_on_the_structures_mesh": 0.0, "parting_Ru1–C4_Å": 3.16, "bonded": "Ru to 2 Al and 2 Ru; C to 1 Al and 2 Ru; O to 1 Ru; C to 1 Ru"}, "after": {"eV_against_the_top_on_the_structures_mesh": -0.04, "parting_Ru1–C4_Å": 3.73, "bonded": "Ru to 2 Al and 2 Ru; C to 1 Al and 2 Ru; O to 1 Ru; C to 1 Ru"}}, "at_the_top": {"bonds_to_the_slab_Å": {"Ru1–Al(s)": [2.44, 2.47], "Ru1–Ru(s)": [2.59, 2.78], "C2–Ru(s)": [2.02, 2.38], "C2–Al(s)": [2.28], "O3–Ru(s)": [2.25], "C4–Ru(s)": [1.87]}, "own_bonds_Å": {"Ru1–C2": 1.96, "C2–O3": 1.25, "C4–O5": 1.17}, "bader_charge_e": -1.57, "bader_charges_e": {"Ru1": -0.43, "C2": 0.28, "O3": -1.07, "C4": 0.79, "O5": -1.15}, "work_function_eV": {"clean": 4.91, "with_it": 5.12}, "d_band_centre_of_the_bonded_atoms_when_clean_eV": -0.83, "largest_move_of_a_slab_atom_Å": 0.2, "wavenumbers_cm-1": "69i 59 109 114 173 177 246 347 384 392 399 448 507 1422 1857", "structure_Å": "Ru1 0.00 0.00 1.77; C2 0.57 -1.86 1.54; O3 0.37 -2.92 2.18; C4 0.05 3.15 1.90; O5 0.01 2.77 3.01; Al(s) 1.09 1.26 -0.02; Al(s) -0.92 -1.32 -0.11; Ru(s) -1.58 1.10 0.04; Ru(s) 1.80 -1.25 0.07; Ru(s) 0.12 -3.69 0.08; Ru(s) 0.05 3.63 0.10"}}, "notes": ["In r²SCAN+rVV10 the top lies below the reactants or the products, so the barrier is only the rise to the higher of those."], "run_times": ["a search for a fragment's poses with the learned potential PET-MAD (69 atoms): 390 s on 16 vCPUs (AMD EPYC).", "a search for a step's saddles with the learned potential PET-MAD (69 atoms): 1,031 s on 16 vCPUs (AMD EPYC).", "rev-vdW-DF2 search for a saddle and its ends in our DFT code, with the learned potential PET-MAD choosing the steps (69 atoms): 469 s on 16 vCPUs (Intel Xeon).", "rev-vdW-DF2 relaxation of a slab in our DFT code (64 atoms): 22 s on 16 vCPUs (AMD EPYC).", "rev-vdW-DF2 single point on a slab in our DFT code, with a search for lower electronic states, 3 runs (64 to 69 atoms): 40 to 566 s each on 16 vCPUs (Intel Xeon).", "r²SCAN+rVV10 single point on a slab in our DFT code, with a search for lower electronic states, 2 runs (64 to 69 atoms): 60 to 75 s each on 16 vCPUs (AMD EPYC).", "optB88-vdW single point on a slab in our DFT code, with a search for lower electronic states, 2 runs (64 to 69 atoms): 61 to 114 s each on 16 vCPUs (Intel Xeon).", "RPBE single point on a slab in our DFT code, with a search for lower electronic states, 2 runs (64 to 69 atoms): 22 to 24 s each on 16 vCPUs (AMD EPYC, Intel Xeon).", "searches for saddles and their ends with a learned potential, and not DFT (69 atoms): 18 s on one shared H100.", "rev-vdW-DF2 force constants of an adsorbate by finite differences in our DFT code (69 atoms): 289 s on 16 vCPUs (AMD EPYC)."]}